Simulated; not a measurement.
{"title": "On fluorinated β-Ga₂O₃(010), with 11.6 F per nm², one Ga atom takes 1 CH₃CN", "sort": "ligand addition", "process": "A model of a step in thermal atomic layer etching. Materials and reagents are varied systematically, so this pair needn't be a known or workable etch.", "surface": "fluorinated β-Ga₂O₃(010), with 11.6 F per nm². The reacting atom is one of the top Ga atoms, chosen for its bonds to F. It starts with 3 F and 2 O as neighbours, of which no F is terminal.", "notation": "Each energy is that of its equation's right side less the left, so it's negative where energy is released. What isn't in square brackets is a gas.", "series": [{"series": "On fluorides and fluorinated surfaces, a metal atom takes 1 CH₃CN", "what_changes": "the surface", "here": "fluorinated β-Ga₂O₃(010), with 11.6 F per nm²"}, {"series": "On fluorinated β-Ga₂O₃(010), with 11.6 F per nm², one Ga atom takes 1 of a neutral base", "what_changes": "the ligand", "here": "CH₃CN"}, {"series": "On fluorinated β-Ga₂O₃(010), with 11.6 F per nm², one Ga atom takes one CH₃CN after another", "what_changes": "their number", "here": 1}], "method": {"slab": "The slab was cut from the bulk crystal, with 6 planes, of which the lowest 2 are held. Some of the top layer's O were each exchanged for two F, at places that were sought with the learned potential PET-MAD and ranked in r²SCAN+rVV10. Its back has the same ending, which is held too. For this record DFT relaxed all but the 48 held atoms of the slab's 136 (Ga₄₈O₅₆F₃₂), in a periodic cell of 11.59 by 12.21 Å at 104° (1.37 nm²) that is 30 Å high.", "dft": "Plane-wave PAW DFT in our DFT code, with a cutoff of 570 eV (around which the plane waves fade out), the Γ point alone, Gaussian smearing of 0.02 eV and a dipole correction. Each gas is one molecule in a box, at the same cutoff. Structures were converged on r²SCAN+rVV10's own forces, to 0.03 eV/Å unless a doubt says otherwise, by our optimiser, in which a learned potential only chooses the next point. Each energy is then a single point with a search for lower electronic states, magnetic ones included. The values in HSE06-D3(BJ), rev-vdW-DF2, RPBE and ωB97M-V are such single points on r²SCAN+rVV10's structures, and not those methods' own minima or saddles. RPBE has no dispersion term, so can put a state that dispersion binds, as it does a large adsorbed molecule, far too high.", "search": "Each changed surface was searched with the potential PET-MAD-S 1.6, learned from r²SCAN without spin, with D3(BJ) added, in 144 to 624 relaxations from random starts, short hot dynamics, ligands placed anew and hops of anions. Only forms in which every ligand is whole and bonded to the reacting atom, and no other metal atom has moved by over 1.6 Å, were counted. Those counts include a deeper search, from new starts and with more moves of anions, for the surface without its Ga atom and 3 F. The vacancy was also searched without the limit on moves. Molecules' shapes and spins were searched with the learned potential OrbMol-v2. DFT relaxed the lowest one or few of each, and its own lowest is given. A lower form may exist."}, "known_errors": ["This sort of step hasn't been checked against measurements on surfaces.", "A search with twice the effort and another seed led DFT to a form of one of the changed surfaces over 0.1 eV lower in 11 of 46 repeated cases (by up to 1.33 eV). Those repeats were made without any deeper search. On halides, slabs with 1.5 to 2.1 times the atoms changed 12 cases' energies by 0.076 eV on average (2.1% of their mean size), and by at most 0.22. VASP, on the same structures and where it found the same total moments, changed 26 cases' energies by 0.035 eV on average (1.3% of their mean size), and by at most 0.18. A finer k-mesh changed 24 cases' energies by 0.007 eV on average (0.2% of their mean size), and by at most 0.08.", "With two or more ligands on the atom, one search alone can miss a far lower form. ", "Molecules and crystals passed our check of the changes between like cases, against measured or tabulated enthalpies, which include the vibrations that these energies lack. r²SCAN+rVV10's mean errors, with their shares of the enthalpies' mean size, were 0.17 eV (5%) for 19 sublimations of halides, 0.10 eV (9%) for 13 gaseous dimers and adducts, 0.31 eV (33%) for 9 gas reactions that each exchange two to four F for Cl (half of it from InF₃ alone) and 0.33 eV (35%) for 4 reactions that form gaseous acetylacetonates. In the first two groups its values mostly lie above the enthalpies. On r²SCAN+rVV10's structures the four shares were 4, 8, 50 and 52% in HSE06-D3(BJ); 11, 10, 39 and 46% in rev-vdW-DF2; 43, 42, 41 and 53% in RPBE; 4, 5, 35 and 24% in ωB97M-V.", "Energies are electronic ones, extrapolated to no smearing, with no zero-point, thermal or entropy terms and no spin–orbit coupling. They hold for this slab and coverage, and the slab's size wasn't varied for this case.", "These are differences between minima. No barrier was calculated, nor any decomposition of the ligands, and each gas is the one written molecule, though some would condense or form larger ones."], "values": [{"quantity": "energy to take up the last ligand", "definition": "[the starting surface] + CH₃CN → [the surface with 1 CH₃CN on its Ga atom]", "eV": {"r²SCAN+rVV10": -1.55, "HSE06-D3(BJ)": -1.5, "rev-vdW-DF2": -1.35, "RPBE": -0.73, "ωB97M-V": -1.48}, "agreement": "The 4 methods with dispersion agree on the sign, and span 0.20 eV, or 13% of r²SCAN+rVV10's value. RPBE, without dispersion, has the same sign as r²SCAN+rVV10."}, {"quantity": "energy for the atom to leave with its ligands", "definition": "[the surface with 1 CH₃CN on its Ga atom] → [the surface without its Ga atom and 3 F] + GaF₃(CH₃CN)", "eV": {"r²SCAN+rVV10": 5.25, "HSE06-D3(BJ)": 4.65, "rev-vdW-DF2": 4.23, "RPBE": 2.07, "ωB97M-V": 5.19}, "agreement": "The 4 methods with dispersion agree on the sign, and span 1.02 eV, or 19% of r²SCAN+rVV10's value. RPBE, without dispersion, has the same sign as r²SCAN+rVV10."}, {"quantity": "energy for the atom to leave as its plain halide", "definition": "[the starting surface] → [the surface without its Ga atom and 3 F] + GaF₃", "eV": {"r²SCAN+rVV10": 4.97, "HSE06-D3(BJ)": 4.35, "rev-vdW-DF2": 3.98, "RPBE": 2.21, "ωB97M-V": 4.9}, "agreement": "The 4 methods with dispersion agree on the sign, and span 0.99 eV, or 20% of r²SCAN+rVV10's value. RPBE, without dispersion, has the same sign as r²SCAN+rVV10."}, {"quantity": "energy of the whole removal from this site", "definition": "[the starting surface] + CH₃CN → [the surface without its Ga atom and 3 F] + GaF₃(CH₃CN)", "eV": {"r²SCAN+rVV10": 3.7, "HSE06-D3(BJ)": 3.15, "rev-vdW-DF2": 2.89, "RPBE": 1.34, "ωB97M-V": 3.71}, "agreement": "The 4 methods with dispersion agree on the sign, and span 0.82 eV, or 22% of r²SCAN+rVV10's value. RPBE, without dispersion, has the same sign as r²SCAN+rVV10."}, {"quantity": "energy of the vacancy's healing", "definition": "[the surface without its Ga atom and 3 F] → [the surface without its Ga atom and 3 F, with its other metal atoms free to change sites]", "eV": {"r²SCAN+rVV10": -1.22, "HSE06-D3(BJ)": -1.05, "rev-vdW-DF2": -0.94, "RPBE": -0.64, "ωB97M-V": -1.12}, "agreement": "The 4 methods with dispersion agree on the sign, and span 0.28 eV, or 23% of r²SCAN+rVV10's value. RPBE, without dispersion, has the same sign as r²SCAN+rVV10."}], "notes": ["The energies of leaving and removal are to the vacancy at the atom's own site. Adding the energy of healing gives them once its neighbours have moved."], "states": {"about": "All of these are r²SCAN+rVV10's, unless a key names another method. An atom's number is its place in the cell, and a bonded neighbour is any atom within about 1.3 times the sum of the covalent radii. A slab's gap and edges are those of the whole thin slab at its k-points, surface states and underside included, so they aren't the material's own. Where a molecule has no bound empty level, its LUMO is a state of its box. The dipole is the whole cell's, and is positive where its positive end is on top. Numbers differ from state to state. Positions are those of the reacting atom, its ligands and their bonded neighbours, or of the atoms around a vacancy, with the vacuum along +z.", "each": [{"state": "the starting surface", "formula": "Ga₄₈O₅₆F₃₂", "bonded_neighbours_Å": {"Ga125": "O102 1.85, O116 1.87, F109 1.93, F131 1.94, F129 1.98"}, "bonds_that_tie_it_to_the_surface_Å": {"Ga125": [1.85, 1.87, 1.93, 1.94, 1.98]}, "bader_charges_e": {"Ga125": 2.11}, "gap_eV": {"r²SCAN+rVV10": 3.34, "HSE06-D3(BJ)": 4.58}, "band_edges_from_the_vacuum_eV": {"r²SCAN+rVV10": {"highest_filled": -8.92, "lowest_empty": -5.59}, "HSE06-D3(BJ)": {"highest_filled": -9.83, "lowest_empty": -5.24}}, "dipole_e_Å": 0.0, "positions_Å": "O102 4.33 -0.01 13.62; F109 5.69 2.14 14.81; O116 2.88 2.11 14.84; Ga125 4.26 0.91 15.23; F129 5.79 0.00 16.08; F131 2.89 0.00 16.27"}, {"state": "the surface with 1 CH₃CN on its Ga atom", "formula": "Ga₄₈C₂H₃NO₅₆F₃₂", "other_starts_relaxed_by_dft_lie_higher_by_eV": [0.0, 0.01, 0.02], "bonded_neighbours_Å": {"Ga125": "O116 1.89, O102 1.90, F131 1.97, F109 1.99, F129 2.24, N137 1.98"}, "bonds_that_tie_it_to_the_surface_Å": {"Ga125": [1.89, 1.9, 1.97, 1.99, 2.24]}, "ligands'_bonds_to_metal_atoms_Å": ["CH₃CN: N137–Ga125 1.98"], "rise_from_its_starting_place_Å": 0.17, "bader_charges_e": {"Ga125": 2.1, "N137": -1.39, "sum over the ligands": 0.16}, "gap_eV": {"r²SCAN+rVV10": 3.39, "HSE06-D3(BJ)": 4.63}, "band_edges_from_the_vacuum_eV": {"r²SCAN+rVV10": {"highest_filled": -7.91, "lowest_empty": -4.53}, "HSE06-D3(BJ)": {"highest_filled": -8.82, "lowest_empty": -4.19}}, "dipole_e_Å": 0.75, "positions_Å": "O102 4.34 0.04 13.75; F109 5.75 2.12 14.77; O116 2.83 2.16 14.87; Ga125 4.23 0.99 15.40; F129 6.01 -0.14 16.12; F131 2.78 -0.02 16.29; N137 4.68 1.79 17.15; C138 5.23 2.62 17.71; C139 5.93 3.69 18.37; H140 5.37 4.61 18.19; H141 6.01 3.48 19.44; H142 6.93 3.77 17.94"}, {"state": "CH₃CN", "formula": "C₂H₃N", "bader_charges_e": {"N1": -1.26}}, {"state": "the surface without its Ga atom and 3 F", "formula": "Ga₄₇O₅₆F₂₉", "other_starts_relaxed_by_dft_lie_higher_by_eV": [0.31], "bonded_neighbours_Å": {"Ga125": "F129 1.74, O103 1.90, O102 1.94, O115 1.96, O113 2.07", "O115": "Ga117 1.78, Ga99 1.89, Ga125 1.96", "O102": "Ga81 1.84, Ga98 1.87, Ga125 1.94", "Ga117": "F131 1.72, F110 1.94, O115 1.78, O90 1.88", "F129": "Ga125 1.74", "F127": "Ga124 1.72", "Ga97": "O112 1.91, O101 1.92, O85 1.93, O105 2.07, O73 2.13, F110 1.94", "Ga124": "F127 1.72, F109 1.87, O114 1.83, O101 1.87"}, "gap_eV": {"r²SCAN+rVV10": 3.19, "HSE06-D3(BJ)": 4.46}, "dipole_e_Å": -0.48, "positions_Å": "Ga97 4.27 13.74 13.60; O102 1.35 11.76 13.66; O115 -0.17 13.72 14.86; Ga117 1.11 14.94 15.05; Ga124 4.48 10.82 15.21; Ga125 -0.06 11.77 14.98; F127 4.19 11.77 16.62; F129 -0.16 11.69 16.72"}, {"state": "GaF₃(CH₃CN)", "formula": "GaC₂H₃NF₃", "bonded_neighbours_Å": {"Ga1": "F4 1.74, F2 1.74, F3 1.74, N5 2.03"}, "bader_charges_e": {"Ga1": 2.09, "F2": -0.74, "F3": -0.74, "F4": -0.74, "N5": -1.36}, "homo_lumo_gap_eV": {"r²SCAN+rVV10": 6.41, "HSE06-D3(BJ)": 8.03}, "positions_Å": "Ga1 6.99 9.79 6.94; F2 8.04 10.75 5.93; F3 6.42 8.29 6.26; F4 5.88 10.66 7.96; N5 8.32 9.10 8.31; C6 9.08 8.71 9.08; C7 10.02 8.21 10.04; H8 11.00 8.65 9.85; H9 10.10 7.13 9.95; H10 9.69 8.47 11.05"}, {"state": "GaF₃", "formula": "GaF₃", "bonded_neighbours_Å": {"Ga1": "F4 1.72, F2 1.72, F3 1.72"}, "bader_charges_e": {"Ga1": 2.07, "F4": -0.69}}, {"state": "the surface without its Ga atom and 3 F, with its other metal atoms free to change sites", "formula": "Ga₄₇O₅₆F₂₉", "other_starts_relaxed_by_dft_lie_higher_by_eV": [0.27, 0.5], "bonded_neighbours_Å": {"Ga124": "O112 1.88, O114 1.89, O102 1.91, O103 1.95, F127 1.94", "O114": "Ga116 1.81, Ga124 1.89, Ga99 1.94", "O102": "Ga81 1.82, Ga98 1.89, Ga124 1.91", "Ga116": "F130 1.72, F126 1.92, O114 1.81, O90 1.85", "F127": "Ga125 1.87, Ga124 1.94", "Ga97": "O85 1.89, O111 1.89, O101 1.93, O105 2.02, O73 2.20, F126 1.94", "Ga98": "O86 1.87, O112 1.88, O102 1.89, O107 1.96, O74 1.98", "Ga125": "F128 1.86, F127 1.87, F110 1.90, F109 1.90, O103 2.02, O104 2.03"}, "gap_eV": {"r²SCAN+rVV10": 3.37, "HSE06-D3(BJ)": 4.61}, "dipole_e_Å": -0.31}]}, "run_times": ["r²SCAN+rVV10 relaxation in our DFT code, with the learned potential PET-MAD choosing the steps, 11 runs (132 to 142 atoms): 33 to 814 s each on 16 vCPUs (AMD EPYC, Intel Xeon).", "r²SCAN+rVV10 single point in our DFT code, with a search for lower electronic states, 11 runs (132 to 142 atoms): 56 to 270 s each on 16 vCPUs (AMD EPYC, Intel Xeon).", "search for low forms with the learned potential PET-MAD and D3(BJ), 3 runs (132 to 142 atoms): 2,246 to 3,575 s each on 16 vCPUs (AMD EPYC, Intel Xeon).", "search for low forms with the learned potential PET-MAD and D3(BJ), 3 runs (132 to 136 atoms): 1,759 to 1,982 s each on 32 vCPUs (AMD EPYC, Intel Xeon).", "rev-vdW-DF2 single point in our DFT code, with a search for lower electronic states, 4 runs (132 to 142 atoms): 44 to 118 s each on 16 vCPUs (AMD EPYC, AMD EPYC 9755).", "RPBE single point in our DFT code, with a search for lower electronic states, 4 runs (132 to 142 atoms): 32 to 311 s each on 16 vCPUs (AMD EPYC, Intel Xeon).", "HSE06-D3(BJ) single point in our DFT code, with a search for lower electronic states, 3 runs (132 to 136 atoms): 14 to 20 s each on one H200.", "ωB97M-V single point in our DFT code, with a search for lower electronic states, 3 runs (132 to 136 atoms): 28 to 46 s each on one H200.", "HSE06-D3(BJ) single point in our DFT code, with a search for lower electronic states (142 atoms): 23 s on one H100.", "ωB97M-V single point in our DFT code, with a search for lower electronic states (142 atoms): 49 s on one H100.", "search for a molecule's low forms with the learned potential OrbMol-v2, 3 runs (4 to 10 atoms): 13 to 26 s each on 8 vCPUs (AMD EPYC).", "r²SCAN+rVV10 relaxation of a molecule in our DFT code, with the learned potential OrbMol-v2 choosing the steps, 3 runs (4 to 10 atoms): 16 to 204 s each on 16 vCPUs (AMD EPYC, Intel Xeon).", "r²SCAN+rVV10 single point of a molecule in our DFT code, with a search for lower electronic states, 3 runs (4 to 10 atoms): 29 to 239 s each on 8 vCPUs (AMD EPYC, Intel Xeon).", "rev-vdW-DF2 single point of a molecule in our DFT code, with a search for lower electronic states, 3 runs (4 to 10 atoms): 20 to 48 s each on 8 vCPUs (AMD EPYC, AMD EPYC 9755).", "RPBE single point of a molecule in our DFT code, with a search for lower electronic states, 3 runs (4 to 10 atoms): 10 to 25 s each on 8 vCPUs (AMD EPYC, AMD EPYC 9755).", "HSE06-D3(BJ) single point of a molecule in our DFT code, with a search for lower electronic states, 2 runs (4 to 6 atoms): 23 to 26 s each on 8 vCPUs (AMD EPYC).", "a run of our DFT code that needed more memory (6 atoms): 226 s on 8 vCPUs (Intel Xeon).", "ωB97M-V single point of a molecule in our DFT code, with a search for lower electronic states (6 atoms): 77 s on 16 vCPUs (AMD EPYC).", "HSE06-D3(BJ) single point of a molecule in our DFT code, with a search for lower electronic states (10 atoms): 15 s on one H100.", "ωB97M-V single point of a molecule in our DFT code, with a search for lower electronic states (10 atoms): 22 s on one H100.", "ωB97M-V single point of a molecule in our DFT code, with a search for lower electronic states (4 atoms): 61 s on 8 vCPUs (AMD EPYC)."]}